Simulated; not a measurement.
{"formula": "GdNiBC", "space_group": "P4/nmm", "property": "magnetic ground state among collinear orders", "method": {"name": "r²SCAN", "program": "dft", "known_error": "On compounds whose moments are Gd's in our tests, it told rightly whether a magnet has a net moment or is an antiferromagnet in 74 of 88, and gave a net moment to 14 of the 68 antiferromagnets. Its competing phases and elements may have used any of our builds. Put on one zero, their energies agreed within 0.13 meV per atom in nine of ten, but about one magnetic run in fifty ended in another state."}, "notes": ["The moments are spins alone, and a site's is that within a sphere whose radius is about 0.4 of its atom's shortest bond.", "The polarisation is averaged over about 0.1 eV.", "r²SCAN can choose the wrong magnetic order in a metal."], "caution": "Some of these results are doubtful; see the notes after them.", "values": {"magnetic_order": "ferromagnetic", "kind_of_order_is_decided_in_this_method": false, "net_moment_μB_per_formula_unit": 7.05, "magnetisation_T": 1.67, "site_moments_μB": {"Gd": 6.92, "C": -0.06}, "spin_polarisation_at_fermi_level_percent": 30, "list_of_orders": [{"order": "parallel spins", "energy_meV_per_magnetic_atom": 0}, {"order": "spins opposed in none of the Gd–Gd pairs at 3.60 Å, none at 3.62 Å and all at 5.61 Å", "energy_meV_per_magnetic_atom": 1.0}, {"order": "spins opposed in 1/4 of the Gd–Gd pairs at 3.60 Å, half at 3.62 Å and 1/4 at 5.61 Å", "energy_meV_per_magnetic_atom": 3.0}, {"order": "spins opposed in half of the Gd–Gd pairs at 3.60 Å, half at 3.62 Å and half at 5.61 Å", "energy_meV_per_magnetic_atom": 3.6}, {"order": "spins opposed in all of the Gd–Gd pairs at 3.60 Å, none at 3.62 Å and all at 5.61 Å", "energy_meV_per_magnetic_atom": 6.1}]}, "structure": {"origin_choice": 2, "cell": {"a": 3.618, "c": 7.527}, "sites": [["Gd", "2c", 0.25, 0.25, 0.3319], ["Ni", "2a", 0.75, 0.25, 0], ["B", "2c", 0.25, 0.25, 0.8588], ["C", "2c", 0.25, 0.25, 0.6602]], "relaxed_in": "r²SCAN", "starting_structure": "a calculated one, made by putting other elements into a structure from the Materials Project or the Crystallography Open Database and relaxing it with the learned potential PET-OMat"}, "ground_state": {"method": "r²SCAN", "program": "dft", "energy_above_hull_meV_per_atom": 0}, "notes_on_the_results": {"notes": ["By their coarse meshes of k-points, the list's energies can be several meV off.", "The magnetic order is undecided, since the lowest states are too close to rank with confidence. One of them has opposed spins and no net moment, and the values are for another.", "This is the lowest state found from eight collinear starts. The list's distances and energies, per Gd, are from rougher runs with fewer k-points, on the structure relaxed from parallel spins. With the full k-points, and relaxed only where that promised a gain, the best other state lies 0.4 meV per Gd higher. The list leaves out further states, from +5.7 up."]}}